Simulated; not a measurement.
{"formula": "Ca6LaTe8", "space_group": "Fm-3m", "property": "optical response and colour of a metal", "method": {"name": "r²SCAN+rVV10", "program": "dft", "known_error": "In our tests on 21 metals, its reflectance near 633 nm missed the measured one by 4 percentage points in the median, but by 19 to 28 in copper, TiN and AuAl₂, and in an earlier test by 38 in VN."}, "notes": ["The spectrum is that of independent particles, without local fields or spin–orbit coupling. The free electrons' damping isn't calculated, but taken as 0.1 eV. The transitions between bands are smeared by 0.1 eV, and their lifetimes, which would smooth peaks and dips, are left out.", "A reflectance is a flat surface's at normal incidence, and the colour is that of its mirror reflection in daylight. They and ε are means over polarisations. The film is free-standing and has that mean ε, and the sunlight is AM1.5G. The sphere is far smaller than the wavelength, and a value for a range is a mean over photon energy.", "r²SCAN+rVV10 misplaces the f levels of La, so the transitions from or to them are unreliable.", "The lowest plasmon is taken as the first energy at which ε₁ rises through zero with an ε₂ under 2, or under 5 if that zero is sharp. The strongest peak of energy loss can lie far higher. Over 8 eV ε₁ often grazes zero, so the plasmon can be many eV wide, and another zero could have counted. Its energy hasn't been tested against measurement."], "caution": "The crystal's structure or ground state is in some doubt; see the notes after the results.", "structure": {"cell": {"a": 12.673}, "sites": [["Ca", "24d", 0, 0.25, 0.25], ["La", "4a", 0, 0, 0], ["Te", "8c", 0.25, 0.25, 0.25], ["Te", "24e", 0.2534, 0, 0]], "relaxed_in": "r²SCAN+rVV10", "starting_structure": "a calculated one from the Alexandria database"}, "values": {"unscreened_plasma_energy_of_free_electrons_eV": 1.44, "lowest_plasmon_eV": 14.05, "interband_onset_eV": null, "reflectance_percent": {"450 nm": 28, "550 nm": 20, "633 nm": 17, "650 nm": 17}, "permittivity_at_633_nm": {"ε1": 5.8, "ε2": 0.05}, "interband_ε2": {"0.5 eV": 14, "0.75 eV": 3.6, "1 eV": 2.7, "1.25 eV": 0.87, "1.5 eV": 0.15, "2 eV": 0.03, "3 eV": 5.0, "5 eV": 8.3}, "colour_CIELAB": {"L*": 52, "a*": 0, "b*": -12, "C*": 12}, "sunlight_absorbed_by_an_opaque_piece_percent": 80, "daylight_through_a_10_nm_film_percent": 88, "absorption_of_a_small_sphere_in_water_um2_per_um3": {"400 to 700 nm": 2.3, "700 to 1350 nm": 3.8}, "mean_interband_ε2_from_800_to_2500_nm": 3.2}, "ground_state": {"method": "r²SCAN+rVV10", "program": "dft", "energy_above_hull_meV_per_atom": 103, "magnetic_order": "none"}, "notes_on_the_results": {"notes": ["The mean ε₁ first rises through zero at 0.86 eV, but with an ε₂ of 2.8 that is too damped to count as a plasmon. With such a loss a zero counts only if its width is under a fifth of its energy, and this one's width is 0.28 eV, which depends on the assumed damping. The lowest zero that is sharp, or has little loss, is the plasmon at 14.05 eV.", "Up to 8 eV, the mean ε₂ of the transitions between bands has local peaks of 10 at 5.5 eV and 8.8 at 6.9 eV. It is already over 1 at 0.3 eV, the lowest energy that is looked at, so no onset is given. But it falls under 1 higher up. Counting only energies below 5 eV, it stays there longest from 1.24 eV, and that stretch ends at 2.65 eV. A clear window, in which it stays under 1 just above the plasmon, is looked for only where the plasmon lies under 5 eV.", "Between 0.5 and 5 eV, a small sphere of it in water absorbs with its most prominent peak at 0.76 eV, where its cross-section for each volume is 19 μm² per μm³ and ε is −2.3 + 3.8i. By 5 eV that cross-section has risen further, to 25. The sphere's plasmon needs ε₁ near −3.5 and a small ε₂.", "The remaining notes are on the crystal's structure and ground state.", "The ground state's Fermi level lies about 0.3 eV below a gap of about 1.8 eV, with 1 hole between them for every 15 atoms.", "Spin–orbit coupling takes the ground state's density of states at the Fermi level from 0.51 to 0.33 per eV per atom. So large a change may come from a sharp peak, and is then unreliable."]}, "run_times": {"this_property": ["r²SCAN+rVV10 single point with independent-particle optics (15 atoms, 5×5×5 k-mesh, 277 bands, k·p interpolation between the k-points): 98 s on 4 vCPUs (Intel Xeon)."]}}